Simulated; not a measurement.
{"fragment": "Ru(C2H5)Cl3", "formula": "RuC2H5Cl3", "face": "Ru(0001)", "about": "Part of a network of reactions for the thermal atomic layer deposition of Ru on itself. The slab was cut from the crystal at rev-vdW-DF2's lattice (a = 2.711, c = 4.276 Å), and is 6.4 Å thick, with its lowest 50% of atoms held. In rev-vdW-DF2's tests of this slab with Cl, CO and an adatom, a finer k-mesh than the energies' moved an energy of adsorption by up to 0.01 eV (0.5%), a wider cell (where the site was the same) by 0.01 eV (0.6%), and more held layers by 0.07 eV (3.3%), where the percentages are of those energies' mean size.", "method": "Plane-wave PAW DFT. rev-vdW-DF2 made the structures and vibrations, from starts that learned potentials proposed, and r²SCAN+rVV10, optB88-vdW and RPBE are single points on those structures. optB88-vdW is close kin to rev-vdW-DF2, so their agreement shows little, and RPBE has no dispersion, so it binds large fragments too weakly. A star marks what is adsorbed. Each fragment is alone in its cell on a clean face, where a film that grows is crowded and rough. Energies are electronic, with no zero-point energy unless they say so. The slab is Ru64, with its lowest 32 atoms held, in a cell of 1.02 nm² by 25 Å, with a dipole correction. Its k-mesh is 2×2 shifted for structures and 3×3 shifted for energies, which are extrapolated from a Gaussian smearing of 0.2 eV. Each energy had a search for lower electronic states. rev-vdW-DF2's also tested for a magnet, and the other methods have spin only where it found one. Free molecules and solids were relaxed in rev-vdW-DF2 too, in cells and meshes of their own, and each method has one cutoff for them and the slab. Atoms count as bonded within 1.22 times the sum of their covalent radii plus 0.1 Å, and hollows of different stacking aren't told apart. Wavenumbers are with the slab held still, so by the reduced mass the stretch of a bond to one of its atoms is too low, by up to about half where that atom is much the lighter.", "search": "The learned potential PET-MAD relaxed 112 starts, which were made by docking it at random sites. It then tried 96 changes to the lowest. Another learned potential relaxed 144 more starts. DFT relaxed 5 of the proposed structures.", "known_errors": ["Against 9 binding energies of H, O and small molecules on Ru, Rh and Ir, derived from measurements, the mean absolute error was 0.33 eV (29% of the mean size) in rev-vdW-DF2, 0.49 (43%) in r²SCAN+rVV10, 0.33 (29%) in optB88-vdW and 0.29 (25%) in RPBE. In rev-vdW-DF2, all of them were too strong. RPBE's error is mostly that of NH₃ and two alkanes, which it binds too weakly or not at all. In rev-vdW-DF2, 7 differences between them of over 0.2 eV (0.61 on average) were 25% off, and 100% had the right sign. So rev-vdW-DF2 missed our pass mark (0.2 eV and 25%, with differences under 50% off and 85% right in sign). Trends between faces are barely tested. No measured case had a halogen, a precursor or a large ligand, or was on Mo or a compound.", "In all 26 whole reactions that were checked against tabulated enthalpies (of metal halides, carbonyls and RuO₄), all four methods put the way from the gaseous precursor to the film too far uphill, by a mean 1.6 to 1.9 eV a molecule (47% to 57% of the mean size). Their spread doesn't show this error, and how it's shared among the steps is unknown.", "A random 75 early fragments were searched again, about three times as hard and from another seed. In rev-vdW-DF2 that found a state over 0.1 eV lower (3% of a mean formation energy) in 6 of them, by at most 0.8 eV. The larger ones among them had had about 50 to 65 starts on PET-MAD, where later ones have 112."], "first_starts_that_became_something_else_on_PET-MAD": {"Ru(C2H5)Cl2* + Cl*": 25, "Ru(C2H5)Cl* + 2 Cl*": 6}, "formation_energy_eV": {"reaction": "Ru(solid) + 2 CH4(g) + 3 HCl(g) → Ru(C2H5)Cl3* + 3 H2(g)", "rev-vdW-DF2": -2.06, "r²SCAN+rVV10": -2.53, "optB88-vdW": -2.18, "RPBE": 0.24, "range": "2.77 eV, 158% of their mean size (0.47 eV without RPBE)", "signs": "differ, but only by RPBE's"}, "in_rev-vdW-DF2": {"bonded": "Ru to 3 Ru; Cl to 2 Ru; Cl to 3 Ru; Cl to 1 Ru", "bonds_to_the_slab_Å": {"Ru1–Ru(s)": [2.53, 2.72, 2.94], "Cl9–Ru(s)": [2.48, 2.55], "Cl10–Ru(s)": [2.51, 2.54, 2.59], "Cl11–Ru(s)": [2.42]}, "own_bonds_Å": {"Ru1–C2": 2.06, "Ru1–C5": 2.43, "C2–C5": 1.51, "Ru1–H7": 2.0, "C5–H7": 1.15, "Ru1–Cl9": 2.4, "Ru1–Cl10": 2.75, "Ru1–Cl11": 2.39}, "bader_charge_e": -0.92, "bader_charges_e": {"Ru1": 0.52, "C2": -0.12, "C5": -0.03, "Cl9": -0.45, "Cl10": -0.46, "Cl11": -0.46}, "work_function_eV": {"clean": 5.3, "with_it": 4.43}, "d_band_centre_of_the_bonded_atoms_when_clean_eV": -1.46, "largest_move_of_a_slab_atom_Å": 0.07, "wavenumbers_cm-1": "43 61 79 93 110 133 136 150 153 164 195 210 216 233 258 291 301 500 731 872 896 1002 1068 1122 1338 1386 1422 1467 2457 2958 2973 3021 3046", "poses_and_their_eV_above_it_on_the_structures_mesh": [["Ru to 3 Ru; Cl to 2 Ru; Cl to 3 Ru; Cl to 1 Ru", 0.0], ["Ru to 3 Ru; C to 1 Ru; H to 1 Ru; Cl to 2 Ru (×2); Cl to 1 Ru", 0.02], ["Ru to 3 Ru; Cl to 1 Ru; Cl to 2 Ru; Cl to 3 Ru", 0.03], ["Ru to 1 Ru; Cl to 3 Ru; Cl to 1 Ru (×2)", 0.23], ["Ru to 2 Ru; C to 1 Ru; H to 1 Ru; Cl to 1 Ru; Cl to 2 Ru (×2)", 0.3]], "structure_Å": "Ru1 0.00 0.00 2.20; C2 -1.46 1.17 3.07; H3 -2.49 0.86 2.84; H4 -1.33 2.25 2.91; C5 -0.90 0.64 4.36; H6 -0.48 1.42 5.01; H7 0.00 -0.05 4.20; H8 -1.61 0.00 4.92; Cl9 -1.32 -2.01 2.16; Cl10 2.21 -1.63 2.00; Cl11 1.68 1.69 2.39; Ru(s) 0.86 -0.79 -0.05; Ru(s) -0.52 1.55 0.02; Ru(s) -1.87 -0.80 0.07; Ru(s) -0.56 -3.17 0.03; Ru(s) 2.20 -3.16 0.01; Ru(s) 3.58 -0.83 0.01; Ru(s) 2.20 1.59 0.02"}, "run_times": ["a search for a fragment's poses with the learned potential PET-MAD (75 atoms): 492 s on 16 vCPUs (Intel Xeon).", "relaxations with a learned potential, and not DFT (75 atoms): 12 s on one shared H100.", "rev-vdW-DF2 relaxation of a slab, 6 runs (64 to 75 atoms): 29 to 696 s each on 16 vCPUs (AMD EPYC, Intel Xeon).", "rev-vdW-DF2 single point on a slab, with a search for lower electronic states, 4 runs (64 to 75 atoms): 18 to 862 s each on 16 vCPUs (AMD EPYC, Intel Xeon).", "r²SCAN+rVV10 single point on a slab, with a search for lower electronic states, 2 runs (64 to 75 atoms): 115 to 193 s each on 16 vCPUs (AMD EPYC).", "optB88-vdW single point on a slab, with a search for lower electronic states, 2 runs (64 to 75 atoms): 35 to 70 s each on 16 vCPUs (AMD EPYC).", "RPBE single point on a slab, with a search for lower electronic states, 2 runs (64 to 75 atoms): 31 to 41 s each on 16 vCPUs (AMD EPYC).", "rev-vdW-DF2 force constants of an adsorbate by finite differences in the DFT code, 2 runs (75 atoms): 516 to 919 s each on 16 vCPUs (AMD EPYC, Intel Xeon)."]}